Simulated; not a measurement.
{"formula": "Fe3Ir2Pd", "space_group": "P4/mmm", "property": "band gap", "method": {"name": "HSE06, without phonons or spin–orbit coupling", "program": "dft", "known_error": "In our tests HSE06 closed several narrow gaps, of up to 0.3 eV, and an optical one of 0.75 eV. A zero can also be false where the real crystal has a lower symmetry."}, "notes": ["The remaining notes are on the crystal's structure and ground state.", "r²SCAN puts the magnetic metals Cr, Fe and Co too low in energy beside many of their compounds, so one that has been made can seem unstable, most of all where that element is among its competing phases.", "r²SCAN can give a metal moments that are too large, or that the real one lacks, and can choose the wrong order."], "values": {"band_gap_eV": 0.0}, "structure": {"cell": {"a": 2.803, "c": 10.303}, "sites": [["Fe", "1a", 0, 0, 0], ["Fe", "2g", 0, 0, 0.3255], ["Ir", "2h", 0.5, 0.5, 0.166], ["Pd", "1d", 0.5, 0.5, 0.5]], "relaxed_in": "r²SCAN", "starting_structure": "a calculated one from the Alexandria database"}, "ground_state": {"method": "r²SCAN", "program": "dft", "energy_above_hull_meV_per_atom": 2, "band_gap_eV": 0.0, "band_gap_with_spin_orbit_eV": 0.0, "magnetic_order": "antiferromagnetic"}, "run_times": {"this_property": ["HSE06 single point with band energies (12 atoms, 147 k-points, bands at 8 k-points, spin-polarised): 97 s on 16 vCPUs (AMD EPYC).", "HSE06 single point (12 atoms, 147 k-points, spin-polarised): 69 s on 16 vCPUs (AMD EPYC).", "Together these used 44 vCPU-minutes."]}}